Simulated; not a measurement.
{"formula": "CuAuSe2S2", "space_group": "P2_1/m", "property": "relaxed structure and formation energy", "method": {"name": "r²SCAN", "program": "dft", "known_error": "On compounds other than oxides and halides in our tests, it missed measured formation enthalpies by 0.06 eV per atom and volumes by 1.6% on average. Its competing phases and elements may have used any of our builds. Put on one zero, their energies agreed within 0.13 meV per atom in nine of ten, but about one magnetic run in fifty ended in another state."}, "notes": ["A learned potential took the relaxation's first steps, and DFT finished it. No distortion of lower symmetry was looked for, except any that an order of spins or orbitals brings, so the crystal may be unstable against one.", "The values with spin–orbit coupling rest on a further run, with no atom moved. All the others leave it out.", "The hull is built from a list of measured and predicted phases of these elements, in the same method. Most of those were relaxed by a learned potential and then loosely by DFT, which in a few left the potential's cell as it was.", "In our tests the cohesive energies of 22 transition metals missed by 0.4 eV per atom on average, and a compound carries its elements' errors in proportion.", "A label such as Se1 counts that element's sites, in the structure's order.", "The formation energy is relative to fcc Cu, fcc Au, trigonal Se and orthorhombic S₈.", "Our list of phases has no other structure of this formula, so none was compared.", "r²SCAN puts Cu's and Ag's filled d levels too high, so such a compound's gap is typically 0.6 to 1.1 eV too narrow, and can close."], "caution": "Some of these results are doubtful; see the notes after them.", "values": {"formation_energy_eV_per_atom": -0.093, "energy_above_hull_meV_per_atom": 49, "cohesive_energy_eV_per_atom": 3.14, "band_gap_eV": 0.4, "gap_is_direct": false, "least_direct_gap_eV": 0.9, "density_g_per_cm3": 6.27, "volume_Å3_per_atom": 21.3, "magnetic_order": "none", "formation_energy_with_spin_orbit_eV_per_atom": -0.097, "band_gap_with_spin_orbit_eV": 0.42, "least_direct_gap_with_spin_orbit_eV": 0.92, "dimensions_of_bonding": 3, "is_polar": false, "nearest_neighbours_Å": {"Se–S": 2.26, "Cu–S": 2.3, "Au–S": 2.39, "Cu–Se": 2.41}, "neighbours": {"Cu": "2 S at 2.30 Å and 2 Se at 2.41 and 2.42 Å [CuS₂Se₂, with angles of 101, 104, 105 and 139°]", "Au": "2 S at 2.39 Å and 2 Se at 2.50 Å [AuS₂Se₂ square, angles 83 to 97°]", "Se1": "2 S at 2.26 Å and 1 Cu at 2.41 Å", "Se2": "1 Cu at 2.42 Å and 2 Au at 2.50 Å", "S": "1 Se at 2.26 Å, 1 Cu at 2.30 Å and 1 Au at 2.39 Å"}, "shortest_distances_of_other_pairs_Å": {"Au–Au": 3.56, "Cu–Au": 3.62}, "lowest_mixture_of_other_formulas": [{"formula": "AuSe", "space_group": "C2/m", "share_of_atoms": 0.333, "formation_energy_eV_per_atom": -0.132, "structure_is_from": "the Materials Project"}, {"formula": "CuS", "space_group": "R-3m", "share_of_atoms": 0.333, "formation_energy_eV_per_atom": -0.293, "structure_is_from": "our own calculations"}, {"formula": "S", "share_of_atoms": 0.167}, {"formula": "Se", "share_of_atoms": 0.167}], "energy_above_that_mixture_meV_per_atom": 49}, "structure": {"cell": {"a": 4.584, "b": 7.113, "c": 7.873, "beta": 95.37}, "sites": [["Cu", "2e", 0.4249, 0.25, 0.3393], ["Au", "2a", 0, 0, 0], ["Se", "2e", 0.5681, 0.25, 0.6413], ["Se", "2e", 0.649, 0.25, 0.0731], ["S", "4f", 0.1209, 0.5072, 0.3014]], "relaxed_in": "r²SCAN", "before_relaxation": {"source": "a calculated one from the Open Quantum Materials Database", "space_group": "P2_1/m", "cell": {"a": 4.53, "b": 7.211, "c": 7.968, "beta": 95.56}, "sites": [["Cu", "2e", 0.428, 0.25, 0.3383], ["Au", "2a", 0, 0, 0], ["Se", "2e", 0.5707, 0.25, 0.6404], ["Se", "2e", 0.6413, 0.25, 0.0692], ["S", "4f", 0.1143, 0.5064, 0.3018]]}}, "notes_on_the_results": {"notes": ["With a gap as narrow as this crystal's, r²SCAN can put the wrong valley lowest, as it does in Ge.", "The CuS in the mixture lies 8 meV per atom below a measured form, which is in space group P6_3/mmc (COD 9009723).", "No moments survive from a start with parallel spins.", "The band gap is indirect, from a point near k = (0.45, 0, 0.22) to Γ. The least direct gap lies at a point near k = (0.43, 0, 0.1). Here k is in the reciprocal axes of the conventional cell."]}, "run_times": {"relaxation_and_ground_state": ["The learned potential PET-MAD, first guess at the structure, which DFT may not use (12 atoms): 17 s on 4 vCPUs (AMD EPYC).", "r²SCAN single point, 3 runs (12 atoms): from 14 s (54 k-points) to 29 s (160 k-points) on 4 vCPUs (AMD EPYC), summing to 60 s.", "r²SCAN single point (12 atoms, 192 k-points): 11 s on 16 vCPUs (AMD EPYC).", "r²SCAN relaxation (12 atoms, 72 k-points, 9 steps): 20 s on 16 vCPUs (AMD EPYC).", "r²SCAN single point with band energies, 2 runs (12 atoms, 90 k-points): 10 s (bands at 56 k-points) and 13 s (bands at 175 k-points) on 16 vCPUs (AMD EPYC).", "r²SCAN single point with band energies, 2 runs (12 atoms, 90 k-points, bands at 25 k-points): 20 to 22 s each on 4 vCPUs (AMD EPYC).", "r²SCAN+SOC single point with band energies (12 atoms, 54 k-points, bands at 14 k-points): 14 s on 16 vCPUs (AMD EPYC).", "Together these used 26 vCPU-minutes."]}}